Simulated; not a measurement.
{"fragment": "CH3N(CH3)CHO", "formula": "C3H7NO", "face": "Cu(111)", "about": "Part of a network of reactions for the thermal atomic layer deposition of Cu on itself. The slab was cut from the crystal at rev-vdW-DF2's lattice (a = 3.608 Å), and is 6.2 Å thick, with its lowest 50% of atoms held. In rev-vdW-DF2's tests of this slab with Cl, CO and an adatom, a finer k-mesh than the energies' moved an energy of adsorption by up to 0.02 eV (1.4%), a wider cell (where the site was the same) by 0.03 eV (2.2%), and more held layers by 0.04 eV (3.0%), where the percentages are of those energies' mean size.", "method": "Plane-wave PAW DFT. rev-vdW-DF2 made the structures and vibrations, from starts that learned potentials proposed, and r²SCAN+rVV10, optB88-vdW and RPBE are single points on those structures. optB88-vdW is close kin to rev-vdW-DF2, so their agreement shows little, and RPBE has no dispersion, so it binds large fragments too weakly. A star marks what is adsorbed. Each fragment is alone in its cell on a clean face, where a film that grows is crowded and rough. Energies are electronic, with no zero-point energy unless they say so. The slab is Cu64, with its lowest 32 atoms held, in a cell of 0.90 nm² by 25 Å, with a dipole correction. Its k-mesh is 2×2 shifted for structures and 4×4 shifted for energies, which are extrapolated from a Gaussian smearing of 0.2 eV. Each energy had a search for lower electronic states. rev-vdW-DF2's also tested for a magnet, and the other methods have spin only where it found one. Free molecules and solids were relaxed in rev-vdW-DF2 too, in cells and meshes of their own, and each method has one cutoff for them and the slab. Atoms count as bonded within 1.22 times the sum of their covalent radii plus 0.1 Å, and hollows of different stacking aren't told apart. Wavenumbers are with the slab held still, so by the reduced mass the stretch of a bond to one of its atoms is too low, by up to about half where that atom is much the lighter.", "search": "The learned potential PET-MAD relaxed 112 starts, which were made by docking it at random sites. It then tried 96 changes to the lowest. Another learned potential relaxed 144 more starts. DFT relaxed 5 of the proposed structures.", "known_errors": ["Against 9 binding energies of H, O and small molecules on Ru, Rh and Ir, derived from measurements, the mean absolute error was 0.33 eV (29% of the mean size) in rev-vdW-DF2, 0.49 (43%) in r²SCAN+rVV10, 0.33 (29%) in optB88-vdW and 0.29 (25%) in RPBE. In rev-vdW-DF2, all of them were too strong. RPBE's error is mostly that of NH₃ and two alkanes, which it binds too weakly or not at all. In rev-vdW-DF2, 7 differences between them of over 0.2 eV (0.61 on average) were 25% off, and 100% had the right sign. So rev-vdW-DF2 missed our pass mark (0.2 eV and 25%, with differences under 50% off and 85% right in sign). Trends between faces are barely tested. No measured case had a halogen, a precursor or a large ligand, or was on Mo or a compound.", "A random 75 early fragments were searched again, about three times as hard and from another seed. In rev-vdW-DF2 that found a state over 0.1 eV lower (3% of a mean formation energy) in 6 of them, by at most 0.8 eV. The larger ones among them had had about 50 to 65 starts on PET-MAD, where later ones have 112."], "adsorption_energy_eV": {"reaction": "CH3N(CH3)CHO(g) → CH3N(CH3)CHO*", "rev-vdW-DF2": -0.64, "r²SCAN+rVV10": -0.88, "optB88-vdW": -0.74, "RPBE": 0.22, "range": "1.10 eV, 177% of their mean size (0.24 eV without RPBE)", "signs": "differ, but only by RPBE's"}, "formation_energy_eV": {"reaction": "3 CH4(g) + NH3(g) + H2O(g) → CH3N(CH3)CHO* + 5 H2(g)", "rev-vdW-DF2": 2.82, "r²SCAN+rVV10": 3.09, "optB88-vdW": 2.64, "RPBE": 4.25, "range": "1.61 eV, 50% of their mean size (0.45 eV without RPBE)", "signs": "agree"}, "desorption": {"about": "Whole, by detailed balance with an ideal gas, assuming that every collision sticks with no barrier, on 15 sites a nm². It may react sooner. The adsorbate's atoms vibrate harmonically on a rigid slab, with imaginary modes and those under 50 cm⁻¹ raised to that, which understates the entropy of what is loosely bound.", "°C": [200, 300, 400], "rev-vdW-DF2_zero_point_change_on_adsorbing_eV": 0.03, "free_energy_of_adsorption_at_10_Pa_eV": {"rev-vdW-DF2": [0.61, 0.86, 1.1], "r²SCAN+rVV10": [0.37, 0.61, 0.85], "optB88-vdW": [0.51, 0.75, 1.0]}, "log10_rate_constant_per_s": {"rev-vdW-DF2": [10.5, 11.5, 12.1], "r²SCAN+rVV10": [7.9, 9.3, 10.3], "optB88-vdW": [9.4, 10.6, 11.4], "range": [2.6, 2.2, 1.8]}, "unbound_at_this_structure_or_too_weakly_bound_for_a_rate_in": ["RPBE"]}, "in_rev-vdW-DF2": {"bonded": "O to 1 Cu", "bonds_to_the_slab_Å": {"O12–Cu(s)": [2.13]}, "own_bonds_Å": {"C1–N5": 1.45, "N5–C6": 1.46, "N5–C10": 1.34, "C10–O12": 1.25}, "bader_charge_e": -0.02, "bader_charges_e": {"C1": 0.34, "N5": -1.13, "C6": 0.32, "C10": 1.35, "O12": -1.16}, "work_function_eV": {"clean": 5.02, "with_it": 3.74}, "d_band_centre_of_the_bonded_atoms_when_clean_eV": -2.44, "largest_move_of_a_slab_atom_Å": 0.12, "wavenumbers_cm-1": "27 37 54 67 95 131 154 183 268 324 377 394 643 849 927 1041 1081 1084 1135 1227 1352 1379 1387 1412 1420 1435 1439 1476 1601 2889 2920 2925 2981 2984 3036 3055", "structure_Å": "C1 0.00 0.00 3.77; H2 -0.22 0.08 4.84; H3 -0.73 0.60 3.20; H4 1.01 0.39 3.57; N5 -0.07 -1.39 3.34; C6 -1.36 -2.06 3.49; H7 -1.26 -3.09 3.12; H8 -2.12 -1.54 2.89; H9 -1.66 -2.06 4.54; C10 0.95 -1.98 2.71; H11 1.86 -1.34 2.64; O12 0.93 -3.14 2.24; Cu(s) 1.14 -3.23 0.12"}, "run_times": ["a search for a fragment's poses with the learned potential PET-MAD (76 atoms): 429 s on 16 vCPUs (Intel Xeon).", "relaxations with a learned potential, and not DFT (76 atoms): 27 s on one shared H100.", "rev-vdW-DF2 relaxation of a slab, 6 runs (64 to 76 atoms): 33 to 484 s each on 16 vCPUs (AMD EPYC, Intel Xeon).", "rev-vdW-DF2 single point on a slab, with a search for lower electronic states, 3 runs (64 to 76 atoms): 22 to 449 s each on 16 vCPUs (AMD EPYC, Intel Xeon).", "r²SCAN+rVV10 single point on a slab, with a search for lower electronic states, 2 runs (64 to 76 atoms): 210 to 225 s each on 16 vCPUs (AMD EPYC).", "optB88-vdW single point on a slab, with a search for lower electronic states, 2 runs (64 to 76 atoms): 73 to 74 s each on 16 vCPUs (AMD EPYC, Intel Xeon).", "RPBE single point on a slab, with a search for lower electronic states, 2 runs (64 to 76 atoms): 50 to 81 s each on 16 vCPUs (AMD EPYC).", "rev-vdW-DF2 force constants of an adsorbate by finite differences in the DFT code, 2 runs (76 atoms): 552 to 563 s each on 16 vCPUs (AMD EPYC)."]}